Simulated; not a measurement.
{"formula": "Ba4ZrOs3O12", "space_group": "R-3m", "property": "band gap", "method": {"name": "HSE06, without phonons or spin–orbit coupling", "program": "dft", "known_error": "In our one test on a magnet of a 4d or 5d metal HSE06's gap was about 2 eV wider than the measured one, and in 44 magnetic insulators of 3d metals it missed by 0.7 eV on average."}, "notes": ["HSE06 with spin–orbit coupling isn't set up here for magnets.", "Spin–orbit coupling, which is left out, may change this gap.", "Coordinates of k are in the reciprocal axes of the conventional cell.", "The remaining notes are on the crystal's structure and ground state.", "The magnetic orders were compared without spin–orbit coupling, which is strong on Os, and can change which is lowest.", "r²SCAN can choose the wrong magnetic order, or give one to a crystal that really has none."], "caution": "Some of these results are doubtful; see the notes after them.", "structure": {"cell": {"a": 5.815, "c": 29.178}, "sites": [["Ba", "6c", 0, 0, 0.1296], ["Ba", "6c", 0, 0, 0.2862], ["Zr", "3a", 0, 0, 0], ["Os", "3b", 0, 0, 0.5], ["Os", "6c", 0, 0, 0.412], ["O", "18h", 0.1561, 0.8439, 0.4549], ["O", "18h", 0.1628, 0.8372, 0.6263]], "relaxed_in": "r²SCAN", "starting_structure": "a calculated one from the Open Quantum Materials Database"}, "values": {"band_gap_eV": 1.18, "gap_type": "indirect", "valence_top_at": "zone-boundary point k = (0.5, 0, 0.5)", "conduction_bottom_at": "zone-boundary point k = (0, 0, 1.5)", "least_direct_gap_eV": 1.36, "least_direct_gap_at": "zone-boundary point k = (0, 0.5, 1)", "band_gap_with_spin_orbit_eV": null}, "ground_state": {"method": "r²SCAN", "program": "dft", "energy_above_hull_meV_per_atom": 25, "band_gap_eV": 0.28, "band_gap_with_spin_orbit_eV": 0.0, "magnetic_order": "antiferromagnetic"}, "notes_on_the_results": {"notes": ["HSE06 can hold up moments and open a false gap in a compound of a 4d or 5d metal that is really a metal, as many ruthenates and molybdates are.", "The remaining notes are on the crystal's structure and ground state.", "By the formula's charges, its Os has four 5d electrons, and in an octahedron spin–orbit coupling usually leaves such an ion with no moment (J = 0). So the real crystal may well have no moments on Os, and no order of them. In our tests K₂OsBr₆ and Ba₂YIrO₆ kept their moments even with the coupling, though both are really non-magnetic (Warzanowski et al., doi:10.1103/PhysRevB.108.125120, 2023; and Hammerath et al., arXiv:1707.06027, 2017)."]}, "run_times": {"this_property": ["HSE06 single point with band energies (20 atoms, 36 k-points, bands at 2 k-points, spin-polarised): 1.9 min on 16 vCPUs (Intel Xeon)."]}}